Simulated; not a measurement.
{"formula": "YCoRu2C", "space_group": "P4/mmm", "property": "magnetic ground state among collinear orders", "method": {"name": "r²SCAN", "program": "dft", "known_error": "On metals of V to Ni other than oxides and halides in our tests, it told rightly whether a magnet has a net moment or is an antiferromagnet in 82 of 96, made strong magnets' net moments 14% too large on average, and gave moments to 13 of 22 that have no magnetic order. Its competing phases and elements may have used any of our builds. Put on one zero, their energies agreed within 0.13 meV per atom in nine of ten, but about one magnetic run in fifty ended in another state."}, "notes": ["The moments are spins alone, and a site's is that within a sphere whose radius is about 0.4 of its atom's shortest bond.", "r²SCAN puts the magnetic metals Cr, Fe and Co too low in energy beside many of their compounds, so one that has been made can seem unstable, most of all where that element is among its competing phases.", "Plain r²SCAN's moments in the antiferromagnetic metals that we tested were about right where the measured ones are large, but 1 to 2 μB too high where those are about 2 μB or less. Plain r²SCAN also gives moments, small or large, to many metals that have no magnetic order."], "caution": "Some of these results are doubtful; see the notes after them.", "values": {"magnetic_order": "antiferromagnetic", "kind_of_order_is_decided_in_this_method": true, "net_moment_μB_per_formula_unit": 0.0, "site_moments_μB": {"Co": [1.44, -1.44]}, "list_of_orders": [{"order": "the ground state's order (spins opposed in none of the Co–Co pairs at 3.95 Å and all at 4.15 Å)", "energy_meV_per_magnetic_atom": -98}, {"order": "spins opposed in all of the Co–Co pairs at 3.95 Å and none at 4.15 Å", "energy_meV_per_magnetic_atom": -76}, {"order": "spins opposed in none of the Co–Co pairs at 3.95 Å and half at 4.15 Å", "energy_meV_per_magnetic_atom": -55}, {"order": "spins opposed in all of the Co–Co pairs at 3.95 Å and half at 4.15 Å", "energy_meV_per_magnetic_atom": -10.1}, {"order": "parallel spins", "energy_meV_per_magnetic_atom": 0}]}, "structure": {"cell": {"a": 4.161, "c": 3.918}, "sites": [["Y", "1a", 0, 0, 0], ["Co", "1c", 0.5, 0.5, 0], ["Ru", "2e", 0, 0.5, 0.5], ["C", "1d", 0.5, 0.5, 0.5]], "relaxed_in": "r²SCAN", "starting_structure": "a calculated one from the Alexandria database"}, "ground_state": {"method": "r²SCAN", "program": "dft", "energy_above_hull_meV_per_atom": 74}, "notes_on_the_results": {"notes": ["By their coarse meshes of k-points, the list's energies can be several meV off.", "Spins are parallel out to 3.92 Å, and opposed in all of the Co–Co pairs at 4.16 Å and in all at 5.71 Å. The spins form alternating (110) layers, 2.9 Å apart.", "This is the lowest state found from seven collinear starts. The list's distances and energies, per Co, are from rougher runs with fewer k-points, on the structure relaxed from parallel spins. With the two compared states relaxed and with the full k-points, this state lies 100 meV per Co below parallel spins. The list leaves out further states, from +79 up."]}}